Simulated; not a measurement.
{"formula": "NbS2", "space_group": "P1", "property": "altermagnetism and spin splitting", "method": {"name": "r²SCAN+rVV10", "program": "dft", "known_error": "Its classing of a given order agreed with a second analysis for all 137 antiferromagnets in our tests, so it is as sure as the calculated order and structure."}, "notes": ["The remaining notes are on the crystal's structure and ground state.", "r²SCAN+rVV10 can give a metal moments that are too large, or that the real one lacks, and can choose the wrong order."], "caution": "The crystal's structure or ground state is in some doubt; see the notes after the results.", "values": {"is_altermagnet": false, "largest_spin_moment_within_a_sphere_μB": 0.41}, "structure": {"cell": {"a": 3.362, "b": 3.36, "c": 18.369, "alpha": 84.68, "beta": 89.92, "gamma": 60.01}, "sites": [["Nb", "1a", 0, 0, 0], ["Nb", "1a", 0.2126, 0.5554, 0.6661], ["Nb", "1a", 0.446, 0.1077, 0.332], ["S", "1a", 0.519, -0.0554, 0.5823], ["S", "1a", 0.306, 0.3895, 0.9159], ["S", "1a", 0.9067, 0.1658, 0.7502], ["S", "1a", 1.0831, 0.8322, 0.2472], ["S", "1a", 1.1386, 0.7183, 0.417], ["S", "1a", 0.6937, 0.6108, 0.0839]], "relaxed_in": "r²SCAN+rVV10", "starting_structure": "a calculated one from the Materials Project"}, "ground_state": {"method": "r²SCAN+rVV10", "program": "dft", "energy_above_hull_meV_per_atom": 32, "magnetic_order": "antiferromagnetic"}, "notes_on_the_results": {"notes": ["In the calculated order, spins are parallel out to 3.36 Å, and opposed in all of the Nb3–Nb3 pairs at 5.82 Å and in 2/3 at 6.72 Å. That leaves out the Nb atoms with smaller moments. An element's sites are numbered as they come in the structure. The real crystal's pattern can be another.", "It isn't an altermagnet, since a translation takes one spin's atoms to the other's, which makes the two spins' bands the same at every k-point. None of the orders that were searched is one.", "The remaining notes are on the crystal's structure and ground state.", "The crystal's relaxation moved far from the starting structure.", "The crystal's structure is within 0.1 Å of space group R3m.", "The crystal lies 32 meV per atom above another structure of this formula, one from the Materials Project in space group P6_3/mmc."]}}